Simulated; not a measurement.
{"material": "amorphous Zr₇₀Ta₃₀ oxide", "family": "amorphous high-κ oxides", "design": {"base": "Zr", "second": "Ta", "second_percent": 30, "third": null, "third_percent": 0, "fourth": null, "fourth_percent": 0, "nitrogen": 0}, "nominal_atomic_percent": {"O": 68.25, "Ta": 9.52, "Zr": 22.22}, "method": "One cell of this glass, which learned potentials quenched from the melt and DFT then relaxed. One cell's values scatter about the glass's. Springs kept the hot anions from pairing. So fast a quench leaves more disorder than a real glass has, and the composition may really crystallise or unmix. VASP then calculated the cells in r²SCAN+rVV10 at one k-point, without spin. A cell counts as relaxed if no force is over 0.15 eV/Å. A learned potential proposes how the ions follow a strain or a field, and directions in which it slides are pinned. That can leave one cell's modulus a fifth too high. The moduli are Voigt's averages, an upper bound. Neighbours are counted within 1.32 times the cation's usual distance to its three nearest anions, and their means are over the cations. The mean bond length averages each kind of bond's median. The formation energy is from the elements' crystals and molecules, whose runs had their own cutoff and k-meshes, with no correction. The electrons' responses are plain r²SCAN's. The spectrum is of independent electrons on a finer mesh, with the empty bands raised by HSE06's shift. Tauc's line is fitted where α is 30,000 to 200,000 per cm, and no gap is given where it ends well below the cells' lowest transitions. The index is at 633 nm, from ε∞ in a finite field, with that spectrum's dispersion.", "check_against_measurements": {"summary": "Against measurements on dense films and bulk glasses of oxides and oxynitrides, this method's mean error, and its root-mean-square error in a change, were: density 1% low and 5% (45 cases); Young's modulus 18% low and 21% (29 cases); index 1% high and 3% (34 cases); dielectric constant κ 3% low and 37% (76 cases); Tauc gap 13% low and 23% (31 cases, and 1 with no value). Over amorphous materials of all sorts, they were 1% high and 2% for 50 bond lengths, and 1% high and 13% for 53 coordination numbers. No formation energy or thermal conductivity was compared.", "properties": {"density": {"bar": "met", "least_change_taken_as_resolved": "12%"}, "Young's modulus": {"bar": "missed, with an error in a change of 21% (23% among films), against a bar of 11% and 64% for predicting no change", "least_change_taken_as_resolved": "26%"}, "refractive index": {"bar": "missed, with an error in a change of 4.1% among films, against a bar of 3.5% and 19% for predicting no change", "least_change_taken_as_resolved": "7%"}, "dielectric constant κ": {"bar": "missed, with an error in a change of 37% (45% among films), against a bar of 15% and 90% for predicting no change", "least_change_taken_as_resolved": "57%"}, "Tauc gap": {"bar": "missed, with an error in a change of 23%, against a bar of 9% and 39% for predicting no change", "least_change_taken_as_resolved": "26%"}, "mean bond length": {"bar": "missed, with an error in a change of 2.7% among films, against a bar of 2% and 22% for predicting no change", "least_change_taken_as_resolved": "4%"}, "mean coordination number": {"bar": "missed, with an error in a change of 13% (15% among films), against a bar of 10% and 69% for predicting no change", "least_change_taken_as_resolved": "17%"}}}, "known_limit": "In the comparison with measurements, five of nine films with much La or Zr had a calculated κ of 1.6 to 1.8 times the measured one, though two of LaLuO₃ had a third too little. So a rise in κ that comes from adding either may not be real.", "atoms_in_the_cell": {"O": 71, "Ta": 10, "Zr": 23}, "density_g_per_cm3": 6.327, "youngs_modulus_gpa": 126.543, "mean_coordination": 6.364, "mean_bond_length_angstrom": 2.091, "formation_energy_ev_per_atom": -3.452, "static_dielectric_constant": 20.437, "refractive_index": 2.172, "tauc_gap_ev": 4.787, "bulk_modulus_gpa": 126.805, "shear_modulus_gpa": 47.442, "electronic_dielectric_constant": 4.544, "hse06_gap_between_levels_at_gamma_ev": 4.53, "failures": [], "structure_from_the_learned_potential": {"cubic_cell_side_angstrom": 11.002, "positions_angstrom": {"O": [[6.945, 7.8, 9.249], [8.385, 8.071, 0.376], [6.716, 6.313, 6.927], [3.868, 8.796, 2.323], [3.225, 3.953, 3.286], [9.189, 3.152, 2.929], [10.483, 3.27, 4.986], [0.525, 7.33, 0.582], [10.203, 4.355, 0.576], [2.896, 2.65, 8.826], [3.957, 1.515, 3.698], [4.872, 3.503, 10.402], [4.634, 8.002, 6.675], [8.587, 8.123, 7.402], [6.723, 7.857, 4.769], [6.143, 3.195, 6.312], [3.818, 2.275, 6.228], [5.386, 1.372, 8.903], [8.725, 6.062, 2.728], [1.935, 10.703, 7.129], [2.733, 3.364, 0.691], [4.166, 10.429, 6.183], [5.526, 5.159, 3.888], [3.658, 0.939, 1.262], [0.093, 10.574, 2.664], [10.953, 8.53, 8.414], [7.79, 5.684, 0.031], [9.204, 0.943, 1.429], [1.408, 1.342, 10.494], [9.937, 6.69, 9.774], [3.607, 5.339, 8.58], [6.962, 9.923, 6.593], [0.296, 0.227, 5.102], [6.459, 2.393, 3.799], [2.581, 8.039, 8.137], [8.16, 9.384, 2.63], [5.354, 9.578, 8.493], [6.489, 4.277, 8.601], [1.554, 2.022, 3.987], [6.632, 0.637, 1.505], [1.234, 2.276, 6.705], [6.007, 9.283, 0.586], [3.164, 10.895, 9.29], [9.949, 9.907, 10.826], [10.148, 5.763, 5.647], [1.502, 5.161, 10.242], [9.291, 3.836, 7.37], [1.373, 7.797, 3.005], [1.176, 8.062, 5.768], [6.82, 3.417, 1.35], [9.704, 8.841, 5.023], [7.835, 1.368, 7.46], [7.916, 4.932, 4.769], [0.144, 3.125, 8.917], [5.728, 10.127, 3.811], [8.097, 2.837, 10.152], [0.736, 2.045, 1.756], [1.789, 9.74, 0.674], [1.774, 5.062, 5.511], [10.389, 0.625, 8.706], [5.404, 5.969, 10.716], [3.414, 7.047, 4.691], [2.917, 7.371, 10.573], [2.62, 10.068, 4.288], [6.304, 7.026, 2.042], [0.874, 6.017, 7.679], [0.28, 5.304, 2.998], [4.243, 4.825, 6.235], [7.739, 10.487, 9.567], [2.986, 6.091, 1.694], [8.57, 0.708, 4.035]], "Ta": [[6.909, 6.311, 3.682], [6.54, 7.427, 0.205], [9.773, 4.753, 3.979], [3.488, 9.667, 7.845], [2.674, 2.328, 2.475], [6.648, 0.134, 8.213], [2.304, 8.031, 1.311], [6.535, 8.094, 7.376], [6.774, 4.142, 10.542], [7.622, 2.097, 2.437]], "Zr": [[9.146, 8.516, 9.375], [3.483, 5.235, 10.764], [4.97, 10.469, 2.004], [10.538, 1.418, 3.618], [7.93, 9.844, 4.498], [9.225, 2.214, 8.644], [2.509, 0.888, 5.451], [4.285, 8.932, 4.709], [0.353, 4.103, 6.736], [4.835, 3.284, 4.697], [1.084, 7.087, 9.475], [2.971, 6.338, 6.726], [0.291, 0.067, 0.727], [1.274, 1.16, 8.409], [7.49, 4.502, 6.761], [8.123, 10.251, 0.873], [10.478, 7.565, 6.586], [9.771, 6.23, 0.822], [0.652, 9.386, 4.285], [2.207, 5.835, 3.589], [3.759, 1.647, 10.292], [0.754, 3.406, 10.873], [4.54, 3.595, 7.835]]}}, "structure_relaxed_by_dft": {"cubic_cell_side_angstrom": 10.98, "positions_angstrom": {"O": [[6.931, 7.767, 9.233], [8.363, 8.062, 0.376], [6.713, 6.296, 6.91], [3.859, 8.791, 2.304], [3.212, 3.941, 3.291], [9.172, 3.157, 2.916], [10.474, 3.263, 4.968], [0.53, 7.319, 0.579], [10.159, 4.346, 0.554], [2.876, 2.659, 8.81], [3.958, 1.49, 3.682], [4.867, 3.481, 10.384], [4.615, 7.987, 6.684], [8.565, 8.143, 7.379], [6.662, 7.85, 4.774], [6.136, 3.17, 6.302], [3.802, 2.265, 6.213], [5.365, 1.395, 8.842], [8.695, 6.056, 2.728], [1.93, 10.662, 7.118], [2.727, 3.368, 0.699], [4.177, 10.409, 6.178], [5.503, 5.133, 3.869], [3.629, 0.944, 1.257], [0.125, 10.581, 2.656], [10.93, 8.519, 8.393], [7.775, 5.685, 0.051], [9.174, 0.947, 1.425], [1.441, 1.35, 10.476], [9.912, 6.684, 9.749], [3.598, 5.329, 8.566], [6.935, 9.915, 6.556], [0.293, 0.214, 5.109], [6.457, 2.375, 3.787], [2.562, 8.013, 8.124], [8.15, 9.372, 2.629], [5.361, 9.562, 8.478], [6.484, 4.267, 8.582], [1.554, 2.004, 3.983], [6.604, 0.648, 1.476], [1.228, 2.252, 6.686], [5.991, 9.269, 0.588], [3.174, 10.869, 9.273], [9.921, 9.871, 10.832], [10.118, 5.748, 5.637], [1.494, 5.154, 10.228], [9.281, 3.81, 7.364], [1.382, 7.79, 3.001], [1.174, 8.031, 5.752], [6.806, 3.434, 1.36], [9.682, 8.814, 5.003], [7.853, 1.355, 7.421], [7.895, 4.924, 4.759], [0.145, 3.107, 8.896], [5.73, 10.116, 3.804], [8.065, 2.809, 10.137], [0.726, 2.067, 1.745], [1.777, 9.728, 0.647], [1.762, 5.049, 5.494], [10.388, 0.599, 8.77], [5.404, 5.934, 10.697], [3.415, 7.031, 4.68], [2.925, 7.36, 10.545], [2.625, 10.031, 4.287], [6.276, 7.025, 2.046], [0.865, 5.992, 7.667], [0.265, 5.316, 2.962], [4.241, 4.808, 6.215], [7.717, 10.481, 9.537], [2.986, 6.082, 1.692], [8.564, 0.712, 4.031]], "Ta": [[6.879, 6.298, 3.679], [6.526, 7.414, 0.208], [9.747, 4.75, 3.966], [3.485, 9.635, 7.827], [2.665, 2.325, 2.465], [6.625, 0.147, 8.172], [2.303, 8.026, 1.3], [6.535, 8.075, 7.365], [6.752, 4.141, 10.527], [7.618, 2.089, 2.413]], "Zr": [[9.136, 8.525, 9.361], [3.478, 5.226, 10.748], [4.948, 10.475, 2.015], [10.523, 1.43, 3.622], [7.914, 9.839, 4.502], [9.202, 2.182, 8.645], [2.506, 0.871, 5.438], [4.31, 8.901, 4.711], [0.342, 4.083, 6.735], [4.834, 3.257, 4.684], [1.079, 7.068, 9.453], [2.966, 6.314, 6.716], [0.288, 0.082, 0.712], [1.28, 1.153, 8.389], [7.485, 4.48, 6.752], [8.09, 10.217, 0.869], [10.449, 7.55, 6.567], [9.755, 6.219, 0.831], [0.653, 9.37, 4.27], [2.201, 5.826, 3.583], [3.74, 1.647, 10.267], [0.747, 3.404, 10.851], [4.539, 3.576, 7.815]]}}, "run_times": ["melt and quench on the learned potential PET-MAD-S 1.6 (with VASP's single points, to correct its pressure), 6 runs (101 to 104 atoms): 3,396 to 10,799 s each on 4 vCPUs (AMD EPYC, Intel Xeon).", "r²SCAN+rVV10 relaxation in VASP, 6 runs (101 to 104 atoms): 484 to 2,593 s each on 16 vCPUs (AMD EPYC, Intel Xeon).", "r²SCAN response to a field in VASP, 4 runs (101 to 104 atoms): 1,341 to 2,203 s each on 16 vCPUs (AMD EPYC, Intel Xeon).", "r²SCAN+rVV10 force constants in VASP, 4 runs (101 to 104 atoms): 426 to 809 s each on 16 vCPUs (AMD EPYC, Intel Xeon).", "r²SCAN+rVV10 elastic constants in VASP, 6 runs (101 to 104 atoms): 872 to 1,353 s each on 16 vCPUs (AMD EPYC, Intel Xeon).", "HSE06 levels in VASP, 4 runs (101 to 104 atoms): 247 to 321 s each on 16 vCPUs (AMD EPYC, Intel Xeon).", "r²SCAN optical spectrum in VASP, 4 runs (101 to 104 atoms): 562 to 1,020 s each on 16 vCPUs (AMD EPYC, Intel Xeon)."]}